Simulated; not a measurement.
{"material": "V2H", "space_group": "I4_1/amd (141)", "method": "Plane-wave PAW DFT in our DFT code, on a perfect, fully ordered crystal, which may really be disordered, or stable only at another pressure or temperature. The main method, r²SCAN, relaxed it at 0 K within its space group, and searched its primitive cell for a lower electronic or magnetic state. Its Fermi surface is in r²SCAN, PBEsol, LAK (the meta-GGA of Lebeda, Aschebrock and Kümmel) and HSE06, all from that structure and any moments, with no further search. Spin–orbit coupling is left out unless it's named. The interpolated bands were cut into sheets at a row of energies, for a thermal mean at 295 K, and Chambers's formula was summed over the electrons' semiclassical orbits on them, without magnetic breakdown. Except in any section on phonons, the scattering isn't calculated. Every state is assumed to have either the same mean free path λ or the same relaxation time, whose size then cancels from the weak-field Hall coefficient. In r²SCAN, PBEsol, LAK and HSE06 the sheets are the program's coarser ones, since the run with the usual ones failed. The Hall tensors for assumed scattering in r²SCAN, PBEsol, LAK and HSE06, at 295 K, and any bands' parts of them, come instead from further runs, in which our own code summed the weak-field limit of Chambers's formula over the sheets' triangles, with no orbits. Those sheets were cut at the usual accuracy, though in r²SCAN, PBEsol, LAK and HSE06 without the program's optional refinement.", "definitions": "The Hall tensor R is that of E = (R B) × J, and is negative for electrons. Its mean is a third of its trace. The Hall density is 1/|eR|, from that mean, and counts the carriers only for a single round pocket. ρλ is the resistivity times an equal path, and its mean is that of the mean conductivity. The Hall mobility is the size of the mean R over the mean resistivity, so in an anisotropic metal it mixes directions. It's left out where the anisotropy is extreme, or puts it above the mobility for every choice of axes. The ballistic conductance is per area of the named plane. x lies along a, y in the plane of a and b, and z at right angles to both.", "tests": "Our tests, as shares of a Hall tensor's largest component (or of 0.5e-10 m³/C, if that is more), for assumed scattering: in the main method, finer meshes and sheets moved about 4,000 metals' tensors at 0 K by a median 0.3%, about one in 100 by over 10%, and the worst by 56%. Our own sum over the triangles stands in for the orbits where the usual sheets failed, where ρλ differs over tenfold between directions, or where the tensors at 0 and 295 K lie very far apart. In PBEsol, VASP with BoltzTraP2 repeated 131 cells of up to 8 atoms within a median 2.5% for equal paths and 5% for equal times, though a tenth were over about 20% off, and the worst 73%. The finer settings moved the mean transverse magnetoresistance at 100 T nm by a median 0.3% of itself and up to 20%, where it's over 0.001%. HSE06's k-mesh is twice as coarse as the others', and neither it nor the phonons' meshes were tested.", "lab_check": "Our Hall coefficients missed their lab check, which was fixed beforehand for equal paths. In 15 nonmagnetic compounds at room temperature, two of them silicides and none an aluminide, the main method's differed from the measured ones by a median 59%, with one sign wrong, and 5 of 14 elements' signs were wrong too. For equal times the compounds' differed by 57%, with no sign wrong. With the phonons' own scattering they differed by 39%, with no sign wrong, in the 14 that gave a value. Most of the measurements are of films or were read off figures, and three doubtful ones were left out. Other studies of three of our worst misses, which we looked for only afterwards, differ from those used by up to tenfold and lie nearer to ours, so these figures may overstate our errors up to twofold.", "doubts": ["Some of these results are doubtful; see the notes after them."], "with_the_phonons'_scattering": "Its phonons weren't calculated, so its stability is unchecked too.", "Hall_coefficient_at_295_K_for_assumed_scattering_1e-10_m3_C": {"r²SCAN": {"equal_mean_free_paths": {"field along a": 1.51, "field along c": 1.45, "mean": 1.49}, "equal_relaxation_times": {"field along a": 1.76, "field along c": 1.0, "mean": 1.51}}, "PBEsol": {"equal_mean_free_paths": {"field along a": 1.67, "field along c": 1.32, "mean": 1.56}, "equal_relaxation_times": {"field along a": 1.85, "field along c": 1.01, "mean": 1.57}}, "LAK": {"equal_mean_free_paths": {"field along a": 1.55, "field along c": 1.47, "mean": 1.53}, "equal_relaxation_times": {"field along a": 1.75, "field along c": 0.919, "mean": 1.47}}, "HSE06": {"equal_mean_free_paths": {"field along a": 0.679, "field along c": 2.13, "mean": 1.16}, "equal_relaxation_times": {"field along a": 1.38, "field along c": 1.33, "mean": 1.36}}}, "its_mean_for_equal_paths": {"sign": "All 4 methods with a value have it positive, though they share that assumption.", "range_across_methods_1e-10_m3_C": 0.4, "as_percent_of_their_mean_size": 28.0}, "from_that_mean": {"r²SCAN": {"sign": "as of holes", "Hall_density_1e22_per_cm3": 4.2, "Hall_density_per_atom": 0.398, "Hall_mobility_for_each_nm_of_path_cm2_V_s": 1.94}, "PBEsol": {"sign": "as of holes", "Hall_density_1e22_per_cm3": 4.01, "Hall_density_per_atom": 0.381, "Hall_mobility_for_each_nm_of_path_cm2_V_s": 2.05}, "LAK": {"sign": "as of holes", "Hall_density_1e22_per_cm3": 4.09, "Hall_density_per_atom": 0.388, "Hall_mobility_for_each_nm_of_path_cm2_V_s": 1.95}, "HSE06": {"sign": "as of holes", "Hall_density_1e22_per_cm3": 5.37, "Hall_density_per_atom": 0.51, "Hall_mobility_for_each_nm_of_path_cm2_V_s": 1.47}}, "by_band_in_r²SCAN_for_equal_paths": {"about": "The bands near the Fermi level, upwards in energy, but for those with next to no part. Two that a screw axis sticks together on a face of the zone count as one.", "bands": [{"percent_of_the_conductivity": 0.3, "part_of_the_mean_Hall_coefficient_1e-10_m3_C": 0.079}, {"percent_of_the_conductivity": 0.9, "part_of_the_mean_Hall_coefficient_1e-10_m3_C": 0.129}, {"percent_of_the_conductivity": 7.4, "part_of_the_mean_Hall_coefficient_1e-10_m3_C": 0.417}, {"percent_of_the_conductivity": 19.1, "part_of_the_mean_Hall_coefficient_1e-10_m3_C": 0.94}, {"percent_of_the_conductivity": 26.7, "part_of_the_mean_Hall_coefficient_1e-10_m3_C": 0.643}, {"percent_of_the_conductivity": 28.7, "part_of_the_mean_Hall_coefficient_1e-10_m3_C": -0.383}, {"percent_of_the_conductivity": 16.9, "part_of_the_mean_Hall_coefficient_1e-10_m3_C": -0.337}]}, "magnetoresistance": {"about": "The rise of the resistivity in a field, in % and to no finer than 0.001, for equal paths. It depends only on the field times the path. A mean is over fields and currents along x, y and z. These values have no lab check.", "transverse_mean": {"r²SCAN": {"100 T nm": 1.6, "1000 T nm": 39.0}, "PBEsol": {"100 T nm": 1.8, "1000 T nm": 37.0}, "LAK": {"100 T nm": 1.7, "1000 T nm": 41.0}, "HSE06": {"100 T nm": 1.8, "1000 T nm": 42.0}}, "longitudinal_mean": {"r²SCAN": {"100 T nm": 0.78, "1000 T nm": 13.0}, "PBEsol": {"100 T nm": 0.85, "1000 T nm": 13.0}, "LAK": {"100 T nm": 0.85, "1000 T nm": 14.0}, "HSE06": {"100 T nm": 0.91, "1000 T nm": 15.0}}, "in_r²SCAN_at_100_T_nm": {"field along x": {"current along x": 0.62, "current along y": 1.1, "current along z": 2.3}, "field along y": {"current along x": 1.1, "current along y": 0.62, "current along z": 2.3}, "field along z": {"current along x": 1.6, "current along y": 1.6, "current along z": 1.1}}}, "Fermi_surface": {"r²SCAN": {"rho_lambda_1e-16_ohm_m2": {"along a": 6.86, "along c": 10.1, "mean": 7.67}, "mean_speed_1e5_m_s": 4.18, "ballistic_conductance_1e15_S_m2": {"(001)": 0.822, "(100)": 1.06, "(110)": 1.02, "(101)": 0.955, "(111)": 0.986}}, "PBEsol": {"rho_lambda_1e-16_ohm_m2": {"along a": 6.63, "along c": 10.8, "mean": 7.61}, "mean_speed_1e5_m_s": 4.05, "ballistic_conductance_1e15_S_m2": {"(001)": 0.795, "(100)": 1.1, "(110)": 1.04, "(101)": 0.96, "(111)": 0.994}}, "LAK": {"rho_lambda_1e-16_ohm_m2": {"along a": 6.98, "along c": 10.3, "mean": 7.82}, "mean_speed_1e5_m_s": 4.14, "ballistic_conductance_1e15_S_m2": {"(001)": 0.803, "(100)": 1.04, "(110)": 1.0, "(101)": 0.938, "(111)": 0.968}}, "HSE06": {"rho_lambda_1e-16_ohm_m2": {"along a": 7.83, "along c": 8.14, "mean": 7.93}, "mean_speed_1e5_m_s": 4.96, "ballistic_conductance_1e15_S_m2": {"(001)": 0.934, "(100)": 0.96, "(110)": 0.941, "(101)": 0.94, "(111)": 0.949}}}, "at_0_K": {"Hall_coefficient_1e-10_m3_C": {"r²SCAN": {"equal_mean_free_paths": {"field along a": 1.36, "field along c": 1.45, "mean": 1.39}, "equal_relaxation_times": {"field along a": 1.77, "field along c": 0.979, "mean": 1.51}}}, "largest_change_of_a_component_with_finer_meshes_and_sheets_in_r²SCAN": {"equal_mean_free_paths": {"1e-10_m3_C": 0.004, "percent_of_the_largest_component": 0.3}, "equal_relaxation_times": {"1e-10_m3_C": 0.003, "percent_of_the_largest_component": 0.1}}}, "copper_calculated_likewise": {"Hall_coefficient_at_295_K_1e-10_m3_C": {"with_the_phonons'_scattering": {"r²SCAN": -0.399, "PBEsol": -0.389, "RPBE": -0.477}, "equal_mean_free_paths": {"r²SCAN": -0.357, "PBEsol": -0.358, "LAK": -0.35, "HSE06": -0.375}, "equal_relaxation_times": {"r²SCAN": -0.452, "PBEsol": -0.453, "LAK": -0.444, "HSE06": -0.472}}, "transverse_magnetoresistance_at_100_T_nm_percent": {"r²SCAN": 0.027, "PBEsol": 0.027, "LAK": 0.027, "HSE06": 0.028}}, "structure_in_r²SCAN": {"conventional_cell": {"lengths_A": [5.8556, 5.8556, 6.6446], "angles_deg": [90.0, 90.0, 90.0]}, "primitive_vectors_A": [[-2.9278, 2.9278, 3.3223], [2.9278, -2.9278, 3.3223], [2.9278, 2.9278, -3.3223]], "fractional_sites": [["V", 0.6085, 0.8567, 0.7518], ["V", 0.1049, 0.8567, 0.2482], ["V", 0.6067, 0.3549, 0.7482], ["V", 0.6067, 0.8585, 0.2518], ["V", 0.6451, 0.3933, 0.2518], ["V", 0.1415, 0.3933, 0.7482], ["V", 0.1433, 0.8951, 0.7518], ["V", 0.1433, 0.3915, 0.2482], ["H", 0.875, 0.125, 0.75], ["H", 0.375, 0.125, 0.25], ["H", 0.875, 0.625, 0.75], ["H", 0.875, 0.125, 0.25]]}, "notes_on_the_results": {"doubts": ["In HSE06 the program warned of a possible lower state, with a gap or unpaired spins, though true metals can get that warning too. None was searched for."]}, "run_times": ["r²SCAN relaxation of the crystal, with a search for lower electronic states, in our DFT code (12 atoms): 687 s on 32 vCPUs (Intel Xeon).", "r²SCAN Fermi sheets at 295 K, with their orbits in a magnetic field, in our DFT code, in which at least one calculation stopped for want of memory: 171 s on 16 vCPUs (Intel Xeon).", "r²SCAN Fermi sheets at 295 K, with their orbits in a magnetic field, in our DFT code (12 atoms): 166 s on 16 vCPUs (Intel Xeon).", "r²SCAN Fermi sheets at 0 K, with their orbits in a magnetic field, in our DFT code, 2 runs (12 atoms): 43 to 86 s each on 16 vCPUs (AMD EPYC).", "PBEsol Fermi sheets at 295 K, with their orbits in a magnetic field, in our DFT code, in which at least one calculation stopped for want of memory: 105 s on 16 vCPUs (Intel Xeon).", "PBEsol Fermi sheets at 295 K, with their orbits in a magnetic field, in our DFT code (12 atoms): 136 s on 16 vCPUs (AMD EPYC).", "LAK Fermi sheets at 295 K, with their orbits in a magnetic field, in our DFT code, in which at least one calculation stopped for want of memory: 63 s on 16 vCPUs (Intel Xeon).", "LAK Fermi sheets at 295 K, with their orbits in a magnetic field, in our DFT code (12 atoms): 135 s on 16 vCPUs (Intel Xeon).", "HSE06 Fermi sheets at 295 K, with their orbits in a magnetic field, in our DFT code, in which at least one calculation stopped for want of memory: 190 s on 16 vCPUs (Intel Xeon).", "HSE06 Fermi sheets at 295 K, with their orbits in a magnetic field, in our DFT code (12 atoms): 171 s on 16 vCPUs (AMD EPYC).", "r²SCAN Fermi sheets at 295 K, for the sum over their triangles, in our DFT code, in which at least one calculation stopped for want of memory: 36 s on 16 vCPUs (AMD EPYC).", "r²SCAN Fermi sheets at 295 K, for the sum over their triangles, in our DFT code (12 atoms): 54 s on 32 vCPUs (AMD EPYC).", "PBEsol Fermi sheets at 295 K, for the sum over their triangles, in our DFT code, in which at least one calculation stopped for want of memory: 93 s on 16 vCPUs (AMD EPYC).", "PBEsol Fermi sheets at 295 K, for the sum over their triangles, in our DFT code (12 atoms): 306 s on 32 vCPUs (Intel Xeon).", "LAK Fermi sheets at 295 K, for the sum over their triangles, in our DFT code (12 atoms): 102 s on 16 vCPUs (AMD EPYC).", "HSE06 Fermi sheets at 295 K, for the sum over their triangles, in our DFT code (12 atoms): 360 s on 16 vCPUs (Intel Xeon)."]}